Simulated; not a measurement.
{"film": "amorphous Ga–Zn oxide (Ga:Zn = 1:1)", "defect": "one H in an oxygen vacancy", "method": "Plane-wave PAW DFT in VASP 6.6.1, with the potentials In_d, Ga_d_GW, Zn, O and H, at 450 eV, in a periodic amorphous cell of about 72 metal atoms, made self-consistent at the one k-point (¼, ¼, ¼). Each run begins with a rough one in PBEsol, which in a charged cell gives a BRMIX warning, as it starts from neutral atoms. Every run is a single point at a structure that r²SCAN relaxed in our DFT code, in a cell that a learned potential had quenched. A defect's structure is a minimum from a search about one site. It needn't be the lowest there, nor its charge the stable one. The cell has one defect for about 100 O, and a uniform background cancels any charge. Its O are matched to the perfect film's by the least movement, which also names any vacant site, and a distance from the defect is from the nearest of that site and its H. r²SCAN and LAK are meta-GGAs, and HSE06 is a screened hybrid. A quadrupole coupling, as NMR sees it, is C_Q = eQV_zz/h, where V_zz is the largest principal value in size of the electric field gradient at the nucleus, with the atoms at rest and no spin. η is that tensor's asymmetry, from 0 to 1, and near 1 the sign of C_Q means little. Q is 2.85783 for ²H, −25.58 for ¹⁷O, 772 for ¹¹⁵In, 107 for ⁷¹Ga and 122 for ⁶⁷Zn, in mb (Pyykkö, Mol. Phys. 116, 1328, 2018), the last good to 8%. The cores are frozen, so their polarisation is left out. The atoms described are any H, any hydroxyl's O, the nearest metal to any H on metal and, where electrons are trapped, the nearby metal or pair of metals whose spheres gain most s electrons in r²SCAN. Beside an H, those must also match the metals that hold the electrons in our DFT code. If that leaves no O or no metal, the most changed one is added, which is that within 4 Å whose 1s level the defect moves most, up or down. In, Ga and Zn count as bonded to O within 2.65, 2.35 and 2.5 Å, and to H within 2.45, 2.2 and 2.25, and H to O within 1.3.", "film's_making": "The film is modelled by 8 cubic, periodic and stoichiometric cells of 162 atoms, with no surface and no hydrogen of their own. A learned potential cooled each from a melt, at 10 K/ps from 1,900 to 700 K, at no pressure. r²SCAN relaxed the cells to zero pressure, though a cube keeps a shear stress of about 1 GPa, and aged them: it put a vacancy (neutral, and +2) or a proton at each O, or a hydride beside each metal atom, relaxed, undid that and relaxed again, and kept any form that was over 0.04 eV lower with no O–O or metal–metal bond. A wider search can still find lower ones. A sputtered or ALD film isn't made so, and its structure may differ.", "known_errors": "Against PySCF's r²SCAN with all electrons in 11 small molecules, the gradients at In, Ga and Zn were on average 10 to 12% too small with the usual potentials, and 2 to 4% with semicore ones, which free the next s and p shells. With either they were about 4% too small at O, and 3% too large at H. In four cells of amorphous InGaZnO₄, semicore potentials raised In's by 10%, Ga's by 9% and Zn's by 4%. No value here is corrected for that. In five defects' cells with the usual potentials, a cutoff of 600 eV or four k-points moved an element's in r²SCAN by under 1% on average. No larger cell was tried, and no second code has repeated a film.", "lab_check": "Against seven measured couplings of Zn, Ga and O in crystalline oxides and hydroxides, r²SCAN's median miss was 20%, which misses our bar of 15%, LAK's 20% and HSE06's 18%. r²SCAN's were 20 to 26% too small at three Ga, 43% at the one Zn, and up to 17% too large at three O. With semicore potentials, which we tried afterwards, its median miss was 18%. We found none at In or H, or in a film.", "series": "Quadrupole couplings: single H atoms in oxygen vacancies in amorphous Ga–Zn oxide (Ga:Zn = 1:1)", "cell": {"name": "cell 1, site 110", "atoms_with_no_defect": "Ga36 Zn36 O90", "side_Å": 12.61, "film's_density_g/cm³": 5.17}, "charge": "+1", "hydrogen_is": "H on metal", "metals_about_the_vacant_site_in_the_perfect_film": "GaZn3", "atoms_within_4_Å_of_the_defect_or_described_below,_by_their_numbers_in_this_cell,_xyz_in_Å": "the vacant site: -0.74 0.16 -0.41; H 161: 0.00 0.00 0.00; Zn 52: 0.71 -0.35 -1.40; Zn 57: -0.72 1.00 1.06; O 73: -2.60 1.30 0.28; Zn 40: -2.13 -1.88 -1.35; O 149: -0.02 -2.21 -1.51; O 75: -0.42 2.97 0.10; O 136: -2.95 -1.54 0.43; O 123: 2.57 -0.11 -1.39; O 155: 0.12 0.09 -3.24; O 94: -0.50 -2.54 1.45; O 80: 0.93 1.80 2.16; O 97: -1.37 0.05 2.68; Ga 12: -2.29 2.97 -0.41; Ga 10: -3.92 0.06 0.18; O 127: -2.73 -0.82 -2.80; O 92: -1.79 2.78 -2.18; Ga 16: -1.96 -1.66 2.16; Zn 58: 1.44 -2.52 1.76; Zn 44: 2.52 0.65 2.34; Ga 28: -0.29 -3.50 -0.12; Zn 51: 0.15 3.33 -1.85; O 153: 1.85 -1.02 2.96; Ga 1: 1.19 3.29 1.09; Zn 68: 3.11 1.67 -1.24; Ga 32: -1.40 -0.65 -4.04; Zn 55: 0.17 -0.68 3.90; O 142: 2.78 -2.81 0.44", "about_this_form": ["The film doesn't go back once this defect is undone, so its changes include a lasting rearrangement."], "nuclei": [{"nucleus": "²H of atom 161", "is": "an H on metal", "neighbours_(and_how_many_O_each_metal_has)": "Zn at 1.61 Å (3 O), Zn at 1.63 Å (4 O); nearest O at 2.68 and 2.92 Å", "C_Q_MHz": {"r²SCAN": 0.106, "LAK": 0.109, "HSE06": 0.109}, "η": {"r²SCAN": 0.07, "LAK": 0.07, "HSE06": 0.07}}, {"nucleus": "¹⁷O of atom 149", "is": "the most changed O within 4 Å", "neighbours_(and_how_many_O_each_metal_has)": "Ga at 1.91 Å (4 O), Ga at 1.91 Å (4 O), Zn at 2.01 Å (3 O), Zn at 2.14 Å (4 O)", "from_the_defect_Å": 2.68, "in_the_perfect_film": "Ga at 1.85 Å (4 O), Ga at 1.88 Å (5 O), Zn at 1.95 Å (4 O)", "moved_from_there_Å": 0.49, "in_the_perfect_film_in_r²SCAN": {"C_Q_MHz": 4.02, "η": 0.52}, "C_Q_MHz": {"r²SCAN": 2.62, "LAK": 2.55, "HSE06": 2.69}, "η": {"r²SCAN": 0.84, "LAK": 0.84, "HSE06": 0.87}}, {"nucleus": "⁶⁷Zn of atom 52", "is": "the nearest metal to an H on metal", "neighbours": "O at 1.88, 1.98 and 2.01 Å; H at 1.61 Å; nearest metal Zn at 3.15 Å", "from_the_defect_Å": 1.61, "in_the_perfect_film": "O at 1.87, 1.95, 1.96 and 1.97 Å; nearest metal Zn at 3.02 Å", "moved_from_there_Å": 0.15, "in_the_perfect_film_in_r²SCAN": {"C_Q_MHz": -18.8, "η": 0.23}, "C_Q_MHz": {"r²SCAN": 22.8, "LAK": 23.1, "HSE06": 23.6}, "η": {"r²SCAN": 0.42, "LAK": 0.42, "HSE06": 0.45}}], "other_atoms_within_4_Å": {"columns": "the atom (and its neighbours), its distance from the defect in Å, C_Q in MHz in the perfect film in r²SCAN, the same here in r²SCAN, LAK and HSE06, and η here in r²SCAN", "rows": ["Zn 57 (4 O and 1 H, was 4 O) 1.63 -17.2 10.6 10.7 10.5 0.80", "O 73 (Ga2Zn, was Ga2) 2.29 -4.97 5.60 5.24 5.79 0.79", "Zn 40 (4 O) 2.65 20.6 28.5 29.2 29.0 0.73", "O 75 (Ga2Zn2, was Ga2Zn) 2.87 -5.05 -4.40 -4.18 -4.55 0.68", "O 136 (Ga2Zn2) 2.92 -2.96 2.45 2.25 2.57 0.32", "O 123 (Zn3) 2.93 4.13 4.53 4.12 4.74 0.38", "O 155 (Ga2Zn) 2.96 5.28 5.26 4.85 5.49 0.55", "O 94 (Ga2Zn) 2.96 -4.95 -5.19 -4.93 -5.37 0.99", "O 80 (GaZn3) 2.97 1.84 1.70 1.65 1.72 0.42", "O 97 (GaZn3) 3.01 -2.43 -2.14 -2.06 -2.26 0.14", "Ga 12 (4 O) 3.21 -20.7 19.4 19.3 20.0 0.50", "Ga 10 (4 O) 3.24 -15.4 18.9 18.7 19.6 0.88", "O 127 (Ga2Zn) 3.27 5.59 5.70 5.30 5.93 0.10", "O 92 (Ga2Zn) 3.33 5.71 6.61 6.22 6.77 0.26", "Ga 16 (4 O) 3.36 -22.6 -27.3 -27.5 -28.6 0.94", "Zn 58 (4 O, was 5 O) 3.39 -9.8 -13.3 13.7 -13.8 0.99", "Zn 44 (4 O) 3.50 -24.9 20.3 20.8 20.7 0.43", "Ga 28 (4 O, was 5 O) 3.51 -25.9 -21.7 -21.7 -22.7 0.57", "Zn 51 (4 O, was 5 O) 3.59 -14.8 20.1 20.6 20.3 0.49", "O 153 (GaZn3, was Zn4) 3.63 -1.43 1.16 1.15 1.18 0.83", "Ga 1 (4 O) 3.66 7.3 15.1 15.2 15.7 0.38", "Zn 68 (4 O) 3.74 -23.8 -27.5 -27.8 -28.5 0.93", "Ga 32 (4 O) 3.78 -23.0 -27.4 27.7 -28.6 0.99", "Zn 55 (4 O) 3.96 25.4 17.7 17.9 18.2 0.83", "O 142 (GaZn3) 3.98 1.94 2.27 2.14 2.33 0.28"]}, "run_times": ["r²SCAN ground state, with core levels and field gradients, in VASP, 2 runs (162 atoms): 538 to 800 s each on 16 vCPUs (AMD EPYC, Intel Xeon).", "LAK ground state, with core levels and field gradients, in VASP (162 atoms): 554 s on 16 vCPUs (Intel Xeon).", "HSE06 ground state, with core levels and field gradients, in VASP (162 atoms): 3,376 s on 16 vCPUs (AMD EPYC)."]}